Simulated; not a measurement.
{"formula": "ZnGa2S4", "space_group": "P-42m", "property": "large polarons", "method": {"name": "r²SCAN, by Fröhlich's model and Feynman's solution of it, from the band masses, the Born charges and the vibrations at Γ", "program": "dft", "known_error": "In our tests on six simple semiconductors and halides, the electrons' coupling lay within 20% of the value that follows from measurements in five (listed by Devreese, arXiv:cond-mat/0004497) and was half of it in CuCl (whose measured phonon we took from memory), and holes, edges of d or f bands and compounds of Pb, Bi or Po weren't tested."}, "notes": ["Masses are in electron masses, at the polar phonons' energy from each band edge, and α is the Fröhlich coupling. The model leaves out short-range forces, which can trap a carrier whatever its α.", "The remaining notes are on the crystal's structure and ground state.", "A real form can lie above another if it is made at high pressure or temperature. DFT can also misrank two forms, as r²SCAN puts rutile above anatase, and hcp Co above bcc.", "The gap in r²SCAN is typically 20 to 30% too narrow, by our tests."], "caution": "The crystal's structure or ground state is in some doubt; see the notes after the results.", "values": {"electron_frohlich_coupling": 0.628, "electron_polaron_binding_meV": 24, "electron_polaron_mass_m_e": 0.26, "hole_frohlich_coupling": 1.34, "hole_polaron_binding_meV": 52, "hole_polaron_mass_m_e": 1.0, "mean_longitudinal_polar_phonon_meV": 38}, "structure": {"cell": {"a": 5.191, "c": 5.387}, "sites": [["Zn", "1a", 0, 0, 0], ["Ga", "2f", 0.5, 0, 0.5], ["S", "4n", 0.2621, 0.2621, 0.2453]], "relaxed_in": "r²SCAN", "starting_structure": "a calculated one from the Materials Project"}, "ground_state": {"method": "r²SCAN", "program": "dft", "energy_above_hull_meV_per_atom": 9, "magnetic_order": "none"}, "notes_on_the_results": {"notes": ["ε∞ is 5.55 and ε₀ is 8.86, and 1/ε∞ − 1/ε₀, as a mean over directions, is 0.0673. The longitudinal polar modes that screen most lie between 19 and 48 meV.", "Electrons, at Γ: the conductivity mass is 0.24, and α uses ⟨√m⟩² = 0.24. Summed over the polar modes, α is 0.63, and with a mean phonon of 38 meV the length √(ħ/2mω) is 20.6 Å. The polaron is bound by 24.2 meV, and its mass is 0.26.", "Holes, at Γ: the conductivity mass is 0.78, and α uses ⟨√m⟩² = 1.1, over 2 bands. Summed over the polar modes, α is 1.34, and with a mean phonon of 38 meV the length √(ħ/2mω) is 9.6 Å. The polaron is bound by 52.4 meV, and its mass is 1.0. By direction and band, the masses run from about 0.22 to 17 or more, so one mass stands for them only roughly.", "The remaining notes are on the crystal's structure and ground state.", "The crystal lies 9 meV per atom above another structure of this formula, one from the Materials Project in space group I-4."]}, "run_times": {"this_property": ["r²SCAN DFPT Γ-point phonons, permittivity and Born charges with their ground state (7 atoms, 96 k-points, further k-points of its own for the field's response): 44 s on 4 vCPUs (AMD EPYC 9R45).", "r²SCAN single point with band energies, 6 runs (7 atoms, 54 k-points): from 5 s (bands at 3 k-points) to 10 s (bands at 49 k-points) on 4 vCPUs (AMD EPYC), summing to 38 s.", "Together these used 5.5 vCPU-minutes."]}}